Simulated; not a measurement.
{"subject": "Segregation of Ru in place of Si to the (101) twin boundary of TiSi2 (C54)", "series": ["Guests in place of Si at the (101) twin boundary of TiSi2 (C54), in which the guest changes", "Ru in place of Si at the grain boundaries of TiSi2 (C54), in which the boundary changes"], "method": "Plane-wave PAW r²SCAN, at a cutoff of 450 eV, with no spin–orbit coupling, zero-point energy or entropy. The periodic cell has 168 sites and one guest for every 0.80 nm² of the boundary, 9.6 Å from its images. Its size is fixed, and its second boundary, whose atoms are held, is 14.5 Å away. The learned potential PET-MAD proposed forms at the boundary from 36 starts. r²SCAN relaxed 6 of those forms, mostly the likeliest to be lowest. The perfect crystal, in a cell of 96 sites, was searched likewise. Throughout, the perfect crystal included, the guest replaces one Si atom. It may prefer another sort of site, which isn't compared here. A guest beside a vacancy wasn't tried, and a large one may lie lower there. Relaxations ran to 0.015 eV/Å, looser than the program's default, on 6 k-points with a Gaussian smearing of 0.25 eV. Each energy is a single point on 24 k-points, at a smearing of 0.15 eV, with a search for lower electronic states, extrapolated to no smearing. In those the program solves a few k-points and interpolates to the rest, which isn't its default, and the search's trials take a coarser mesh. The other cells' meshes are about as dense. The other methods are such single points on r²SCAN's lowest structures, scaled to their own volume of TiSi2: PBEsol (360 eV, lengths × 0.996) and RPBE (360 eV, lengths × 1.0114). Neighbours are an element's atoms up to 1.25 times as far as its nearest. A segregation energy is a form's energy less that of the guest's lowest form in the perfect crystal, so a negative one means that the boundary binds it. Whether the guest would dissolve or precipitate isn't tested.", "known_errors": "In our tests on 6 cases in conducting compounds, twice the area moved the lowest segregation energy by 0.03 eV on average (3% of the mean size, and at most 0.05 eV), and the change in the work of separation by 0.02 eV on average (2% of the mean size, and at most 0.03 eV). Harder searches on other potentials found a form over 0.05 eV lower, in the bulk or at the boundary, in 1 of 20 random cases, and on the faces in 1 of 20. The wider cells were of NiAl, RuAl and TiN, the searches were in those, ZrN and TaN, and neither had a silicide or an antisite.", "lab_check": "Too few measurements could be compared to pass or fail our segregation energies in conducting compounds. Against the only one, a loosely measured free energy in NiAl, r²SCAN bound the guest too strongly, by 438% of the measured size.", "clean_boundary": {"method": "r²SCAN", "crystal": "C54", "disorientation_deg": 58.59, "energy_J_m2": 0.306, "excess_volume_A": -0.12, "work_of_separation_J_m2": 3.55, "roomiest_hole_radius_A": 1.76, "roomiest_hole_radius_in_the_bulk_A": 1.74, "repeat_in_coincidence_cells": 1, "found_by": "A search of 928 trials on interatomic potentials, ranked by the learned PET-MAD, varied the grains' slide, the boundary's number of atoms and its repeat, at the crystal's composition. r²SCAN relaxed the lowest candidates, and this is the lowest of those that ended soundly, or the simplest that ties with it."}, "in_the_perfect_crystal": [{"form": "in place of Si", "r²SCAN": {"site_without_the_guest": {"neighbours": "5 Si at a mean 2.66 Å and 5 Ti at a mean 2.67 Å", "Voronoi_volume_A3": 13.9}, "guest_to_neighbours_A": {"Ti": [2.54, 2.55, 2.55, 2.87, 2.88], "Si": [2.55, 2.55, 2.63, 2.63, 2.79, 2.99, 2.99]}, "guest_Voronoi_volume_A3": 13.6, "largest_move_of_the_host_A": 0.17, "guest_Bader_charge_e": -0.93}}], "at_the_boundary": [{"form": "in place of Si, on the plane", "such_places_per_nm2": 4.98, "r²SCAN": {"site_without_the_guest": {"neighbours": "5 Ti at a mean 2.61 Å and 6 Si at a mean 2.72 Å", "Voronoi_volume_A3": 13.6}, "guest_off_that_site_A": 0.91, "guest_to_neighbours_A": {"Si": [2.29, 2.35, 2.41, 2.41], "Ti": [2.66, 2.72, 2.72, 3.05, 3.06, 3.22, 3.22]}, "guest_Voronoi_volume_A3": 14.1, "largest_move_of_the_host_A": 0.33, "guest_Bader_charge_e": -1.43, "segregation_energy_eV": -1.1}}, {"form": "in place of Si, 2.0 Å from the plane", "such_places_per_nm2": 9.95, "r²SCAN": {"site_without_the_guest": {"neighbours": "5 Si at a mean 2.62 Å and 5 Ti at a mean 2.67 Å", "Voronoi_volume_A3": 13.7}, "guest_off_that_site_A": 0.35, "guest_to_neighbours_A": {"Si": [2.45, 2.5, 2.58, 2.62, 2.76, 2.98, 3.01], "Ti": [2.55, 2.55, 2.56, 2.88, 2.95]}, "guest_Voronoi_volume_A3": 13.4, "largest_move_of_the_host_A": 0.23, "guest_Bader_charge_e": -0.99, "segregation_energy_eV": -0.73}}, {"form": "in place of Si, on the plane", "such_places_per_nm2": 4.98, "r²SCAN": {"site_without_the_guest": {"neighbours": "8 Si at a mean 2.82 Å and 5 Ti at a mean 2.63 Å", "Voronoi_volume_A3": 13.6}, "guest_to_neighbours_A": {"Ti": [2.54, 2.6, 2.61, 2.71, 2.86], "Si": [2.55, 2.55, 2.57, 2.68, 2.68, 2.85, 2.95]}, "guest_Voronoi_volume_A3": 13.4, "largest_move_of_the_host_A": 0.2, "guest_Bader_charge_e": -0.92, "segregation_energy_eV": -0.46}}, {"form": "in place of Si, 2.1 Å from the plane", "such_places_per_nm2": 9.95, "r²SCAN": {"site_without_the_guest": {"neighbours": "6 Si at a mean 2.71 Å and 5 Ti at a mean 2.66 Å", "Voronoi_volume_A3": 13.7}, "guest_to_neighbours_A": {"Si": [2.53, 2.56, 2.58, 2.6, 2.68, 2.97, 3.03], "Ti": [2.54, 2.58, 2.64, 2.84, 2.84]}, "guest_Voronoi_volume_A3": 13.5, "largest_move_of_the_host_A": 0.22, "guest_Bader_charge_e": -0.93, "segregation_energy_eV": -0.03}}, {"form": "in place of Si, 4.1 Å from the plane", "such_places_per_nm2": 9.95, "r²SCAN": {"site_without_the_guest": {"neighbours": "5 Si at a mean 2.65 Å and 5 Ti at a mean 2.68 Å", "Voronoi_volume_A3": 14.0}, "guest_off_that_site_A": 0.36, "guest_to_neighbours_A": {"Ti": [2.52, 2.58, 2.61, 2.92, 2.92], "Si": [2.55, 2.56, 2.57, 2.63, 2.83, 2.92, 2.97]}, "guest_Voronoi_volume_A3": 13.8, "largest_move_of_the_host_A": 0.19, "guest_Bader_charge_e": -0.9, "segregation_energy_eV": 0.0}}, {"form": "in place of Si, 4.1 Å from the plane", "such_places_per_nm2": 9.95, "r²SCAN": {"site_without_the_guest": {"neighbours": "5 Si at a mean 2.65 Å and 5 Ti at a mean 2.68 Å", "Voronoi_volume_A3": 13.9}, "guest_to_neighbours_A": {"Si": [2.51, 2.56, 2.62, 2.64, 2.73, 2.96, 3.09], "Ti": [2.53, 2.58, 2.59, 2.83, 2.91]}, "guest_Voronoi_volume_A3": 13.6, "largest_move_of_the_host_A": 0.16, "guest_Bader_charge_e": -0.94, "segregation_energy_eV": 0.15}}], "lowest_form": {"segregation_energy_eV": {"r²SCAN": -1.1, "PBEsol": -0.89, "RPBE": -0.95}, "agreement": "The methods agree on the sign. In r²SCAN, PBEsol and RPBE the boundary binds the guest. They span 0.21 eV, or 19% of the largest."}, "cohesion": {"method": "The cell is parted at the weakest cut that was found for the clean boundary (others may be as weak) by 13 Å of vacuum, with a dipole correction, and relaxed. The change in the work of separation is the guest's energy on the faces less that in its lowest form at the boundary (Rice and Wang's measure), so a positive one strengthens it and a negative one embrittles it. This is ideal brittle parting, with no plasticity, and it matters only as far as the guest gathers there. r²SCAN relaxed 4 of the potential's forms on the faces.", "lab_check": "Too few measurements could be compared to pass or fail our changes to cohesion in conducting compounds. r²SCAN had the right sign for 0 of 2 guests that mechanical tests find to strengthen NiAl's boundaries, or for 2 of 2 with the guest left where the cut finds it. No other compound was checked.", "doubts": ["Some of these results are doubtful; see the notes after them."], "with_the_guest_in_its_lowest_form_on_or_just_under_either_face": {"form": "in place of Si, in the outermost plane of a face that ends in Si and Ti", "r²SCAN": {"site_without_the_guest": {"neighbours": "5 Si at a mean 2.77 Å and 3 Ti at a mean 2.62 Å"}, "guest_off_that_site_A": 0.52, "guest_to_neighbours_A": {"Si": [2.35, 2.38, 2.46, 2.6], "Ti": [2.53, 2.66, 3.04]}, "largest_move_of_the_host_A": 0.64, "guest_Bader_charge_e": -1.06, "change_in_work_function_eV": 0.03, "segregation_energy_eV": -1.67}, "change_in_work_of_separation_eV_per_guest": {"r²SCAN": -0.57, "PBEsol": -0.67, "RPBE": -0.6}, "at_this_coverage": {"r²SCAN": {"J_m2": -0.11, "percent_of_the_clean_work": -3.2}}, "agreement": "The methods agree on the sign. In r²SCAN, PBEsol and RPBE it lowers the work of separation of the boundary. They span 0.10 eV, or 15% of the largest."}, "with_the_guest_left_where_that_cut_finds_it": {"form": "in place of Si, in the outermost plane of a face that ends in Si and Ti", "r²SCAN": {"site_without_the_guest": {"neighbours": "4 Si at a mean 2.68 Å and 3 Ti at a mean 2.62 Å"}, "guest_off_that_site_A": 0.5, "guest_to_neighbours_A": {"Si": [2.35, 2.38, 2.45, 2.6], "Ti": [2.52, 2.66, 3.03]}, "largest_move_of_the_host_A": 0.61, "guest_Bader_charge_e": -1.05, "change_in_work_function_eV": 0.03, "segregation_energy_eV": -1.65}, "change_in_work_of_separation_eV_per_guest": {"r²SCAN": -0.56, "PBEsol": -0.67, "RPBE": -0.58}, "at_this_coverage": {"r²SCAN": {"J_m2": -0.11, "percent_of_the_clean_work": -3.1}}, "agreement": "The methods agree on the sign. In r²SCAN, PBEsol and RPBE it lowers the work of this parting, which isn't the easiest. They span 0.11 eV, or 16% of the largest."}, "notes_on_the_results": {"doubts": ["The host's moves on the faces count from a stored cell, which moves by up to 0.6 Å with no guest.", "In r²SCAN, on the faces, the cell without the guest is magnetic, which may be an artefact."]}}, "structure": {"about": "The lowest form at the boundary, relaxed in r²SCAN, in Å, from the guest outwards. The boundary is normal to z.", "cell": [[8.228, 4.885, 0.0], [-8.228, 4.885, 0.0], [0.0, 0.0, 28.94]], "atoms": "Ru 0.00 0.00 0.00; Si 1.40 1.81 0.00; Si -1.83 1.47 0.00; Si -1.06 0.08 -2.16; Si -1.06 0.08 2.16; Ti -2.44 -1.06 0.00; Ti 1.78 0.18 -2.04; Ti 1.78 0.18 2.05; Ti -0.27 -2.30 -1.99; Ti -0.27 -2.30 1.99; Ti -0.26 2.54 -1.96; Ti -0.26 2.54 1.96; Si 3.11 -0.98 0.00; Si 1.13 -3.14 0.00; Si -1.66 -3.45 0.00; Si 2.48 -2.26 -2.03; Si 2.48 -2.26 2.04; Si 0.32 4.09 0.00; Ti 3.91 1.43 0.00; Si 2.54 2.61 -2.07; Si 2.54 2.61 2.08; Si -3.66 0.14 -2.06; Si -3.66 0.14 2.06; Si 0.44 1.31 -4.11; Si 0.44 1.31 4.11; Si -3.05 -2.31 -2.10; Si -3.05 -2.31 2.10; Si 1.05 -1.12 -4.11; Si 1.05 -1.12 4.11; Si -3.09 2.57 -2.06; Si -3.08 2.57 2.06; Si -1.61 -1.17 -4.16; Si -1.61 -1.17 4.17; Ti -4.40 1.43 0.00; Ti -2.34 1.28 -4.12; Ti -2.34 1.28 4.12; Si 4.58 0.13 2.08; Si 4.59 0.13 -2.08; Si -5.05 -1.01 0.00; Si 3.12 1.30 -4.15; Si 3.12 1.30 4.15; Si 0.44 -3.56 -4.10; Si 0.44 -3.56 4.10; Si 1.04 3.76 -4.08; Si 1.04 3.76 4.09; Ti 3.84 -1.14 -4.14; Ti 3.84 -1.14 4.14; Si -1.60 3.72 -4.12; Si -1.60 3.72 4.12; Ti 5.87 -1.00 0.00; Ti -4.39 -1.14 -4.14; Ti -4.39 -1.13 4.14; Ti -0.28 0.03 -6.19; Ti -0.28 0.03 6.20; Si 2.49 0.03 -6.21; Si 2.49 0.03 6.21; Si -5.12 1.30 -4.13; Si -5.12 1.30 4.13; Si -0.99 -2.42 -6.22; Si -1.00 2.47 -6.20; Si -0.99 -2.42 6.23; Si -1.00 2.47 6.21; Ti -6.47 0.16 -1.96; Ti -6.47 0.16 1.96; Ti 1.78 -2.41 -6.19; Ti 1.78 -2.41 6.19; Ti 1.78 2.48 -6.18; Ti 1.78 2.48 6.18; Si -3.06 0.02 -6.22; Si -3.06 0.02 6.22; Ti 5.90 1.28 -4.15; Ti 5.90 1.28 4.15; Si 7.23 0.14 -2.03; Si 7.23 0.13 2.04; Si -3.67 -2.43 -6.21; Si -3.67 -2.43 6.22; Si -3.68 2.46 -6.21; Si -3.68 2.46 6.22; Si 5.17 0.01 -6.21; Si 5.17 0.01 6.22; Si 0.45 -1.24 -8.28; Si 0.45 -1.24 8.28; Si 1.06 1.20 -8.27; Si 1.06 1.20 8.27; Si -5.73 0.03 -6.20; Si -5.73 0.03 6.20; Si -1.62 1.18 -8.28; Si -1.62 1.19 8.28; Ti -2.33 -1.26 -8.30; Ti -2.33 -1.26 8.30; Si 3.12 -1.26 -8.28; Si 3.12 -1.26 8.28; Si 0.44 3.64 -8.27; Si 0.44 3.64 8.27; Si 1.05 -3.68 -8.27; Si 1.05 -3.68 8.27; Si -1.62 -3.70 -8.28; Si -1.62 -3.70 8.28; Ti 3.83 1.19 -8.30; Ti 3.83 1.19 8.30; Ti -4.39 1.19 -8.30; Ti -4.39 1.19 8.30; Si -5.11 -1.25 -8.28; Si -5.11 -1.25 8.28; Ti 7.95 0.02 -6.18; Ti 7.95 0.02 6.18; Ti 5.89 -1.26 -8.30; Ti 5.89 -1.26 8.30; Si -1.00 -0.08 -10.34; Si -1.00 -0.08 10.35; Ti 1.78 -0.08 -10.34; Ti 1.78 -0.08 10.35; Ti -0.28 2.36 -10.34; Ti -0.28 2.36 10.34; Ti -0.28 -2.52 -10.34; Ti -0.28 -2.52 10.35; Si 2.50 2.37 -10.34; Si 2.50 2.37 10.34; Si 2.50 -2.52 -10.34; Si 2.50 -2.52 10.34; Si -3.66 -0.11 -10.38; Si -3.66 -0.11 10.38; Si -3.07 2.34 -10.38; Si -3.07 2.34 10.38; Si -3.07 -2.55 -10.38; Si -3.07 -2.55 10.38; Si 4.57 -0.11 -10.38; Si 4.57 -0.11 10.38; Ti -6.45 -0.08 -10.34; Ti -6.45 -0.08 10.34; Si 0.45 1.09 -12.40; Si 0.45 1.09 12.40; Si 1.05 -1.36 -12.40; Si 1.05 -1.36 12.40; Si -1.60 -1.37 -12.43; Si -1.60 -1.37 12.44; Si 7.23 -0.08 -10.34; Si 7.23 -0.08 10.35; Ti -2.35 1.08 -12.49; Ti -2.35 1.08 12.49; Si 3.10 1.07 -12.43; Si 3.10 1.07 12.43; Si 1.05 3.53 -12.40; Si 1.05 3.53 12.41; Si 0.45 -3.80 -12.40; Si 0.45 -3.80 12.41; Si -1.60 3.52 -12.43; Si -1.60 3.52 12.43; Ti 3.84 -1.37 -12.49; Ti 3.84 -1.37 12.49; Ti -4.39 -1.37 -12.49; Ti -4.39 -1.37 12.49; Si -5.13 1.07 -12.43; Si -5.13 1.07 12.43; Ti 5.88 1.08 -12.49; Ti 5.88 1.08 12.49; Ti -0.26 -0.19 -14.47; Si 2.40 -0.19 -14.47; Si -0.90 2.25 -14.47; Si -0.90 -2.63 -14.47; Ti 1.76 2.25 -14.47; Si -2.97 -0.40 -14.47; Ti 1.76 -2.64 -14.47; Si -3.77 2.04 -14.47; Ti -0.26 4.69 -14.47; Si 4.46 2.04 -14.47; Si 5.26 -0.40 -14.47; Si -5.83 -0.19 -14.47"}, "run_times": ["relaxations with the learned potential PET-MAD, which propose the guest's sites, 3 runs (96 to 168 atoms): 95 to 349 s each on 16 vCPUs (AMD EPYC).", "r²SCAN relaxation, 10 runs (96 to 168 atoms): 79 to 613 s each on 8 vCPUs (AMD EPYC, AMD EPYC 9755).", "r²SCAN single point, with a search for lower electronic states, in the DFT code, 2 runs (96 atoms): 330 to 475 s each on 8 vCPUs (AMD EPYC, Intel Xeon).", "PBEsol stresses of the perfect crystal, for its lattice, in the DFT code (6 atoms): 76 s on 16 vCPUs (AMD EPYC).", "PBEsol single point, with a search for lower electronic states, in the DFT code, 2 runs (96 atoms): 216 to 245 s each on 8 vCPUs (AMD EPYC).", "RPBE stresses of the perfect crystal, for its lattice, in the DFT code (6 atoms): 59 s on 16 vCPUs (AMD EPYC).", "RPBE single point, with a search for lower electronic states, in the DFT code, 2 runs (96 atoms): 179 to 201 s each on 8 vCPUs (AMD EPYC).", "r²SCAN single point, with a search for lower electronic states, in the DFT code, 7 runs (168 atoms): 452 to 1,516 s each on 16 vCPUs (AMD EPYC, Intel Xeon, Intel Xeon 6975P-C).", "PBEsol single point, with a search for lower electronic states, in the DFT code, 2 runs (168 atoms): 460 to 481 s each on 16 vCPUs (Intel Xeon).", "RPBE single point, with a search for lower electronic states, in the DFT code, 2 runs (168 atoms): 206 to 416 s each on 16 vCPUs (AMD EPYC, AMD EPYC 9755).", "r²SCAN relaxation, 7 runs (168 atoms): 901 to 1,727 s each on 16 vCPUs (AMD EPYC, AMD EPYC 9755, Intel Xeon 6975P-C).", "r²SCAN single point, with a search for lower electronic states, in the DFT code (168 atoms): 1,954 s on 32 vCPUs (AMD EPYC).", "r²SCAN relaxation, 2 runs (168 atoms): 41 to 92 s each on one H100.", "r²SCAN single point, with a search for lower electronic states, in the DFT code, 2 runs (168 atoms): 102 to 115 s each on one H100.", "PBEsol single point, with a search for lower electronic states, in the DFT code, 3 runs (168 atoms): 32 to 34 s each on one H100.", "RPBE single point, with a search for lower electronic states, in the DFT code, 3 runs (168 atoms): 29 to 31 s each on one H100."]}